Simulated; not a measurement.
{"formula": "ScZrCoGe2", "space_group": "C2/m", "property": "electric field gradients and quadrupole couplings", "method": {"name": "r²SCAN", "program": "dft", "known_error": "In our tests on 74 crystals, none a known magnet or with a U, 83 quadrupole couplings lay typically 10% from the measured ones, but small ones can be far off, and in four salts with nearly degenerate d orbitals Fe's Mössbauer splittings were mostly 1.6 to 3 times too large."}, "notes": ["The gradients are for atoms at rest. Vzz is the tensor's principal value of largest size. A coupling is the size of eQVzz/h, for the isotope's tabulated quadrupole moment Q (Stone, IAEA, INDC(NDS)-0833, 2021). A site's number counts its element's sites in the structure's order.", "The gradients are those of the magnetic state, whose order, uneven filling of the orbitals or slight distortion can give a site a gradient or an asymmetry that the structure's symmetry forbids. Where it makes a site's atoms differ, the largest is given. An NQR line leaves out the hyperfine field of that order, which would split it.", "The remaining notes are on the crystal's structure and ground state.", "r²SCAN puts the magnetic metals Cr, Fe and Co too low in energy beside many of their compounds, so one that has been made can seem unstable, most of all where that element is among its competing phases.", "r²SCAN can give a metal moments that are too large, or that the real one lacks, and can choose the wrong order."], "caution": "Some of these results are doubtful; see the notes after them.", "values": {"sites": {"Sc": {"Vzz_1e21_V_per_m2": -0.74, "asymmetry": 0.36, "Vzz_axis": "at 85° to its shortest bond (to Ge)", "isotope": "45Sc", "quadrupole_coupling_size_MHz": 3.95, "highest_NQR_line_MHz": 0.836}, "Zr": {"Vzz_1e21_V_per_m2": 4.93, "asymmetry": 0.76, "isotope": "91Zr", "quadrupole_coupling_size_MHz": 21.0, "highest_NQR_line_MHz": 5.78}, "Co": {"Vzz_1e21_V_per_m2": -4.88, "asymmetry": 0.92, "isotope": "59Co", "quadrupole_coupling_size_MHz": 49.6, "highest_NQR_line_MHz": 9.67}, "Ge1": {"Vzz_1e21_V_per_m2": 7.67, "asymmetry": 0.86, "isotope": "73Ge", "quadrupole_coupling_size_MHz": 36.3, "highest_NQR_line_MHz": 5.67}, "Ge2": {"Vzz_1e21_V_per_m2": 9.12, "asymmetry": 0.06, "isotope": "73Ge", "quadrupole_coupling_size_MHz": 43.2, "highest_NQR_line_MHz": 7.2}}}, "structure": {"cell": {"a": 9.99, "b": 3.993, "c": 9.597, "beta": 118.36}, "sites": [["Sc", "4i", 0.0031, 0, 0.3299], ["Zr", "4i", 0.1834, 0, 0.0978], ["Co", "4i", 0.2771, 0, 0.6281], ["Ge", "4i", 0.3521, 0, 0.4257], ["Ge", "4i", 0.4832, 0, 0.1278]], "relaxed_in": "r²SCAN", "starting_structure": "a calculated one from the Open Quantum Materials Database"}, "ground_state": {"method": "r²SCAN", "program": "dft", "energy_above_hull_meV_per_atom": 5, "magnetic_order": "antiferromagnetic"}, "notes_on_the_results": {"notes": ["At Zr, Co, Ge1 and Ge2, a coarser mesh of k-points may change the gradient by up to a quarter, or by 0.04 × 10²¹ V/m² where it is small.", "Where the asymmetry is near 1, Vzz's sign and axis say little.", "The remaining notes are on the crystal's structure and ground state.", "In its magnetic order, a distortion strains the crystal by up to 0.2%, which is averaged out in the structure that is given."]}, "run_times": {"this_property": ["r²SCAN single point with electric field gradients, 2 runs (20 atoms, spin-polarised): 2.1 min (300 k-points) and 4.1 min (576 k-points) on 16 vCPUs (AMD EPYC)."]}}